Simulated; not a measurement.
{"formula": "V2Br3Cl", "space_group": "C2/m", "property": "band gap", "method": {"name": "HSE06, without phonons or spin–orbit coupling", "program": "dft", "known_error": "In our tests on 44 magnetic insulators of 3d metals, HSE06 missed the measured gap, mostly an edge of absorption, by 0.7 eV on average, and was usually too wide."}, "notes": ["HSE06's band edges were sought on its k-mesh, at points where the ground state's bands lie at or near their edges, and where its own levels pointed to a narrower gap. So a place that symmetry doesn't fix is usually taken from those bands, and is only rough.", "Excitations within a partly filled d shell can absorb light far below this gap.", "Coordinates of k are in the reciprocal axes of the conventional cell.", "The remaining notes are on the crystal's structure and ground state.", "A non-collinear magnetic order, of which none was calculated, may be lower.", "r²SCAN+U+rVV10 can choose the wrong magnetic order, or give one to a crystal that really has none."], "structure": {"cell": {"a": 16.271, "b": 3.765, "c": 12.76, "beta": 130.21}, "sites": [["V", "4i", 0.2488, 0, 0.1264], ["V", "4i", 0.252, 0, 0.6277], ["Br", "4i", 0.1244, 0, 0.1906], ["Br", "4i", 0.3721, 0, 0.554], ["Br", "4i", 0.3718, 0, 0.0599], ["Cl", "4i", 0.1444, 0, 0.7053]], "relaxed_in": "r²SCAN+U+rVV10 (U = 1 eV on V)", "starting_structure": "a calculated one from the Alexandria database"}, "values": {"band_gap_eV": 4.03, "gap_type": "indirect", "valence_top_at": "Γ", "conduction_bottom_at": "near k = (0.17, 0.2, −0.54)", "least_direct_gap_eV": 4.11, "least_direct_gap_at": "near k = (0.52, 0, −0.07)", "sizes_of_the_largest_moments_within_atomic_spheres_μB": {"V": 2.51}}, "ground_state": {"method": "r²SCAN+U+rVV10", "program": "dft", "energy_above_hull_meV_per_atom": 6, "band_gap_eV": 3.01, "magnetic_order": "antiferromagnetic"}, "run_times": {"this_property": ["HSE06 single point with band energies (12 atoms, 24 k-points, bands at 5 k-points, spin-polarised): 85 s on 16 vCPUs (Intel Xeon)."]}}